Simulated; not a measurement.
{"title": "Diffusion of Be through Hf, by vacancies", "series": ["Be in elemental metals, on the host's site", "Guests in Hf, on the host's site"], "method": "Plane-wave PAW DFT in our DFT code, in a neutral periodic cell of the ideal crystal, of fixed size, at 0 K, with no zero-point energy or spin–orbit coupling. The learned potential PET-MAD-S 1.6 proposed starting structures, and gives none of the values. r²SCAN relaxed them with quicker settings: a 2×2×2 k-mesh, a smearing of 0.2 eV, coarser grids, larger cores for a host's late metals, and plane waves that fade out around 390 eV. r²SCAN's energies are single points at those structures, on a 5×5×5 mesh (interpolated from a coarser one) with that cutoff at 390 eV and a search for lower electronic and magnetic states, and are extrapolated from a smearing of 0.1 eV to none. PBEsol, RPBE and optB86b-vdW gave single points on the coarse mesh, with spin only where r²SCAN has moments and with those structures stretched to each one's own lattice, and take r²SCAN's correction for the mesh.", "search": "The potential found 10 forms and tried 47 paths between them. r²SCAN then made 10 relaxations, screened the saddles that could matter by single points, and made 4 climbing-image elastic bands, from bent starts. No saddle's vibrations were calculated. The search allows one vacancy, within 5.7 Å of the guest, and at most one host atom on a wrong site, so it leaves out clusters of vacancies. This is diffusion through the perfect lattice, while in a real film grain boundaries are often much faster.", "definitions": "The migration barrier is the highest saddle of the lowest path found on which the guest can travel without end, over the defect's lowest form. The pair has to travel as a whole, so the vacancy must also get round the guest, or leave it and come back. A binding energy is positive where the two attract. The activation energies are the highest saddle over the lone guest on its site, with and without the cost of making the vacancy, and hold at low temperature while few guests are paired. But where a vacancy costs less than the binding energy, most guests on these sites are paired in equilibrium, so the one with equilibrium vacancies counts from the pair, and equals the migration barrier. Clusters aren't allowed for. A guest that prefers another sort of site has to pay that difference too. A removed host atom joins the host. A relaxation volume is by how much the defect would swell the crystal at a fixed shape (which the bulk modulus also assumes), and directions are on the conventional cell's three axes.", "known_errors": "Against measurements, the main method's activation energies were 7% off on average (0.23 eV, and at worst 32% too low, for Pt in Pt) for self-diffusion in 9 metals, and 6% off on average (0.22 eV, and at worst 17% too high, for Al in Zr) for 14 solutes in Ni, W, Ti and Zr. Differences between guests in one host were off by 0.28 eV, which is 74% of their mean size, and 10 of the 11 over 0.3 eV had the right sign. That misses our mark for the differences. The barrier wasn't checked apart from the other terms. In tests, a final mesh 1.6 times as dense moved 9 barriers by 0.01 eV on average (0.4% of their size, and 0.03 eV at most), and 21 vacancies' formation energies by 0.03 eV on average (1.4% of their size, and 0.13 eV at most). Cells of twice the size moved 14 barriers by 0.09 eV on average (3.0% of their size, and 0.39 eV at most), and 12 vacancies' formation energies by 0.07 eV on average (2.3% of their size, and 0.29 eV at most). VASP in our DFT code's place moved 7 barriers by 0.01 eV on average (0.3% of their size, and 0.02 eV at most), and 4 vacancies' formation energies by 0.01 eV on average (0.3% of their size, and 0.02 eV at most). The search can miss a lower path or form. Of 53 routes that a test searched again, twice as hard and with other potentials, 4 ended with a saddle or a resting form over 0.1 eV lower, and 2 with one that much higher, by up to 23% of the barrier. Binding energies are less sure in proportion. The denser mesh moved 7 of them by 0.03 eV on average (9% of their size, and 0.06 eV at most), and the larger cells moved 10 by 0.04 eV (10%, and 0.14 eV at most).", "host": {"name": "Hf", "structure": "hexagonal close-packed", "space_group": "P6_3/mmc (194)", "r²SCAN lattice constants, Å": [3.199, 3.199, 5.047], "r²SCAN bulk modulus, GPa": 110, "supercell": "96 sites, at least 12.79 Å from their images"}, "values": {"migration barrier, eV": {"r²SCAN": 0.9, "PBEsol": 0.87, "RPBE": 0.78, "optB86b-vdW": 0.8}, "vacancy's formation energy, eV": {"r²SCAN": 2.52, "PBEsol": 2.35, "RPBE": 2.24, "optB86b-vdW": 2.32}, "activation energy with equilibrium vacancies, eV": {"r²SCAN": 3.42, "PBEsol": 3.25, "RPBE": 3.05, "optB86b-vdW": 3.15}, "binding energy of the lowest pair, eV": {"r²SCAN": 0.0, "PBEsol": -0.02, "RPBE": -0.02, "optB86b-vdW": -0.02}, "activation energy at a fixed concentration of vacancies, eV": {"r²SCAN": 0.9, "PBEsol": 0.89, "RPBE": 0.8, "optB86b-vdW": 0.82}, "r²SCAN binding energy of a pair 5.5 Å apart, partly with the quicker settings, eV": -0.04, "the path's highest hop that moves the guest": {"in which": "the guest moves 3.55 Å", "its top over the lowest pair, eV": {"r²SCAN": 0.9, "PBEsol": 0.87, "RPBE": 0.78, "optB86b-vdW": 0.8}}, "directions": "That barrier is for travel within the (0 0 1) plane or any equivalent. A vacancy that goes further than 5.7 Å from the guest wasn't tried, and might open more directions at that barrier.", "migration barrier in all three dimensions (an upper bound), eV": {"r²SCAN": 1.04, "PBEsol": 0.99, "RPBE": 0.9, "optB86b-vdW": 0.91}, "agreement": "r²SCAN, PBEsol, RPBE and optB86b-vdW put the migration barrier from 0.78 to 0.90 eV, a spread of 13% of r²SCAN's value."}, "rates": {"about": "Each is log₁₀ of a rate in s⁻¹, as ν exp(−E/kT) with that functional's energy. ν is 6 THz, the frequency in a sine-shaped well of the limiting hop's r²SCAN height, length and mass. That leaves out the entropy and the number of equivalent hops, which can add two or more decades, and an error of 0.1 eV is 0.75 decades at 400 °C.", "one pair's passages over the highest saddle": {"100 °C": {"r²SCAN": 0.7, "PBEsol": 1.1, "RPBE": 2.2, "optB86b-vdW": 1.9}, "400 °C": {"r²SCAN": 6.1, "PBEsol": 6.3, "RPBE": 6.9, "optB86b-vdW": 6.8}, "800 °C": {"r²SCAN": 8.6, "PBEsol": 8.7, "RPBE": 9.1, "optB86b-vdW": 9.0}}, "one guest atom's, with equilibrium vacancies": {"100 °C": {"r²SCAN": -33.4, "PBEsol": -31.1, "RPBE": -28.4, "optB86b-vdW": -29.7}, "400 °C": {"r²SCAN": -12.8, "PBEsol": -11.5, "RPBE": -10.0, "optB86b-vdW": -10.8}, "800 °C": {"r²SCAN": -3.3, "PBEsol": -2.5, "RPBE": -1.5, "optB86b-vdW": -2.0}}}, "the lowest form, in r²SCAN": {"form": "The guest is on a site of Hf, 0.13 Å from its centre. Empty site: Hf (3.3 Å from the guest).", "guest's nearest atoms' distances, Å": {"Hf": [2.96, 2.96, 2.96, 3.08, 3.08, 3.09, 3.09, 3.14, 3.14, 3.18, 3.18]}, "guest's moment, μB": 0.0, "relaxation volume, Å³": -19.3, "atoms around the guest (x y z from it, Å)": "Hf 0.07 1.76 -2.37; Hf -1.49 -0.94 -2.37; Hf 1.63 -0.94 -2.29; Hf -1.53 2.67 0.13; Hf -3.07 -0.01 0.13; Hf 0.16 1.72 2.56; Hf -1.41 -1.00 2.56; Hf 1.56 -2.72 0.19; Hf 3.14 0.01 0.19; Hf 1.67 2.70 0.09; Hf -1.51 -2.80 0.09"}, "the highest saddle, in r²SCAN": {"on a hop in which": "the guest moves 3.55 Å", "guest's nearest atoms' distances, Å": {"Hf": [2.64, 2.8, 2.81, 2.96, 3.28, 3.28, 3.29, 3.29]}, "guest's moment, μB": 0.0, "relaxation volume, Å³": -15.3, "atoms around the guest (x y z from it, Å)": "Hf 0.00 2.64 0.00; Hf 0.00 -1.24 -2.51; Hf 0.00 -1.24 2.52; Hf 0.00 -2.96 0.00; Hf -1.59 1.54 -2.43; Hf 1.59 1.54 -2.43; Hf -1.59 1.54 2.43; Hf 1.59 1.54 2.43"}, "path": {"about": "Energies here are r²SCAN's with the quicker settings, over form A, which is the lowest with the final ones. These hops can be repeated without end, and each round advances the guest by 2.77 Å along [1 2 0] on average.", "forms": {"A": {"energy, eV": 0.0, "form": "The guest is on a site of Hf, 0.13 Å from its centre. Empty site: Hf (3.3 Å from the guest)."}, "B": {"energy, eV": 0.05, "form": "The guest is on a site of Hf, 0.2 Å from its centre. Empty site: Hf (3.4 Å from the guest)."}}, "hops": [{"from": "A", "to": "B", "in which": "an atom of Hf moves 2.96 Å", "top, eV": 0.65}, {"from": "B", "to": "B", "in which": "the guest moves 3.55 Å", "top, eV": 0.91}, {"from": "B", "to": "B", "in which": "an atom of Hf moves 2.87 Å", "top, eV": 0.42}, {"from": "B", "to": "A", "in which": "an atom of Hf moves 2.96 Å", "top, eV": 0.65}]}, "run_times": ["r²SCAN relaxation of the perfect supercell, in our DFT code (96 atoms): 105 s on 16 vCPUs (AMD EPYC).", "r²SCAN single points at the full cutoff, on the fine mesh with a search for lower electronic states, and on the coarse mesh, in our DFT code, 2 runs (95 to 96 atoms): 1,105 to 1,167 s each on 32 vCPUs (AMD EPYC).", "single points in PBEsol, RPBE, optB86b-vdW, in our DFT code, 2 runs (95 to 96 atoms): 333 to 343 s each on 8 vCPUs (AMD EPYC).", "relaxations of a reference crystal or molecule in each functional, in our DFT code, 4 runs (2 atoms): 5 to 14 s each on 8 vCPUs (AMD EPYC).", "a search for forms and paths with the learned potential PET-MAD-S 1.6, which only proposes structures (95 atoms): 395 s on 8 vCPUs (AMD EPYC).", "a stretch of the search for the lowest path, which is many r²SCAN relaxations and elastic bands, in our DFT code (95 atoms): 166 s on one H100.", "r²SCAN single points at the full cutoff, on the fine mesh with a search for lower electronic states, and on the coarse mesh, in our DFT code, 6 runs (95 to 96 atoms): 50 to 136 s each on one H100.", "single points in PBEsol, RPBE, optB86b-vdW, in our DFT code, 2 runs (95 to 96 atoms): 13 to 67 s each on one H100.", "a search for single sites' forms with the learned potential PET-MAD-S 1.6, which only proposes structures, 2 runs (95 to 96 atoms): 46 to 109 s each on 4 vCPUs (AMD EPYC).", "r²SCAN relaxations of one site, in our DFT code, 2 runs (95 to 96 atoms): 197 to 364 s each on 8 vCPUs (AMD EPYC, AMD EPYC 9755)."]}